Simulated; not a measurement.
{"formula": "CH2O2", "space_group": "Pna2_1", "property": "band gap", "method": {"name": "HSE06, without phonons or spin–orbit coupling, but for the values that name the coupling", "program": "dft", "known_error": "In our tests on crystals of molecules or rare-gas atoms, HSE06's gap was 2 to 4.6 eV narrower than our G₀W₀'s and 3.8 narrower than one measured band gap, though 0.3 above one edge of absorption."}, "notes": ["HSE06's band edges were sought on its k-mesh, at points where the ground state's bands lie at or near their edges, and where its own levels pointed to a narrower gap. So a place that symmetry doesn't fix is usually taken from those bands, and is only rough.", "Coordinates of k are in the reciprocal axes of the conventional cell."], "structure": {"cell": {"a": 10.073, "b": 3.391, "c": 5.298}, "sites": [["C", "4a", 0.1583, 0.2028, 0], ["H", "4a", 0.1046, 0.0887, 0.1639], ["H", "4a", 0.14, 0.4794, 0.6883], ["O", "4a", 0.0829, 0.3769, 0.8346], ["O", "4a", 0.221, 0.6671, 0.4745]], "relaxed_in": "r²SCAN+rVV10", "starting_structure": "a calculated one from the Materials Project"}, "values": {"band_gap_eV": 6.94, "gap_type": "indirect", "valence_top_at": "near k = (0, 0.37, 0)", "conduction_bottom_at": "Γ", "least_direct_gap_eV": 7.1, "least_direct_gap_at": "Γ", "band_gap_with_spin_orbit_eV": 6.93}, "ground_state": {"method": "r²SCAN+rVV10", "program": "dft", "energy_above_hull_meV_per_atom": 119, "band_gap_eV": 5.53, "magnetic_order": "none"}, "notes_on_the_results": {"notes": ["The gap with spin–orbit coupling is HSE06's, less the 0.01 eV that the coupling takes from the gap in r²SCAN on this structure."]}, "run_times": {"this_property": ["HSE06 single point with band energies (20 atoms, 30 k-points, bands at 9 k-points): 13 s on 16 vCPUs (Intel Xeon).", "r²SCAN single point, 2 runs (20 atoms): 10 s (60 k-points) and 23 s (216 k-points) on 4 vCPUs (Intel Xeon).", "r²SCAN single point with band energies (20 atoms, 60 k-points, bands at 91 k-points): 7 s on 16 vCPUs (AMD EPYC).", "r²SCAN single point with band energies (20 atoms, 60 k-points, bands at 25 k-points): 16 s on 4 vCPUs (Intel Xeon).", "r²SCAN+SOC single point with band energies (20 atoms, 60 k-points, with a search for the band edges over many further k-points): 18 s on 16 vCPUs (AMD EPYC).", "Together these used 13 vCPU-minutes.", "Of these, the runs added for a study of the band edges with spin–orbit coupling (methods run: r²SCAN, r²SCAN+SOC) used 9.9 vCPU-minutes.", "A calculation may also rest on runs that weren't added for it."]}}